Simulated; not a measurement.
{"formula": "BaPd(PO4)2", "space_group": "C2/m", "property": "electric field gradients and quadrupole couplings", "method": {"name": "r²SCAN", "program": "dft", "known_error": "In our tests on 74 crystals, 83 quadrupole couplings of various elements lay typically 10% from the measured ones, and within 25% four times in five, though small ones can be far off."}, "notes": ["The gradients are for atoms at rest. Vzz is the tensor's principal value of largest size. A coupling is the size of eQVzz/h, for the isotope's tabulated quadrupole moment Q (Stone, IAEA, INDC(NDS)-0833, 2021). A site's number counts its element's sites in the structure's order.", "The remaining notes are on the crystal's structure and ground state.", "In our tests on compounds of Rh, Ir, Pd, Pt or Au with oxygen or a halogen, the gap in r²SCAN was typically 30 to 50% narrower than HSE06's, which may itself be too wide."], "values": {"sites": {"Ba": {"Vzz_1e21_V_per_m2": -15.4, "asymmetry": 0.23, "isotope": "137Ba", "quadrupole_coupling_size_MHz": 88.0, "highest_NQR_line_MHz": 44.4}, "Pd": {"Vzz_1e21_V_per_m2": null}, "P": {"Vzz_1e21_V_per_m2": -2.55, "asymmetry": 0.19}, "O1": {"Vzz_1e21_V_per_m2": 13.8, "asymmetry": 0.72, "Vzz_axis": "at 29° to its shortest bond (to P)", "isotope": "17O", "quadrupole_coupling_size_MHz": 8.57, "highest_NQR_line_MHz": 2.37}, "O2": {"Vzz_1e21_V_per_m2": 7.76, "asymmetry": 0.19, "Vzz_axis": "towards a neighbouring P", "isotope": "17O", "quadrupole_coupling_size_MHz": 4.8, "highest_NQR_line_MHz": 1.43}, "O3": {"Vzz_1e21_V_per_m2": 12.7, "asymmetry": 0.76, "Vzz_axis": "at 32° to its shortest bond (to P)", "isotope": "17O", "quadrupole_coupling_size_MHz": 7.85, "highest_NQR_line_MHz": 2.16}}}, "structure": {"cell": {"a": 7.972, "b": 5.216, "c": 7.779, "beta": 95.59}, "sites": [["Ba", "2a", 0, 0, 0], ["Pd", "2c", 0, 0, 0.5], ["P", "4i", 0.3747, 0, 0.6963], ["O", "4i", 0.2471, 0, 0.5371], ["O", "4i", 0.3152, 0, 0.8753], ["O", "8j", 0.0098, 0.2577, 0.3118]], "relaxed_in": "r²SCAN", "starting_structure": "a calculated one from the Open Quantum Materials Database"}, "ground_state": {"method": "r²SCAN", "program": "dft", "energy_above_hull_meV_per_atom": 2, "magnetic_order": "none"}, "notes_on_the_results": {"notes": ["In 10²¹ V/m², Vzz comes out as −2.23 (asymmetry 0.21) at Pd. That isn't given as a value, since it's what is left of large parts that cancel, on which our codes have disagreed.", "By Löwdin's projections, O1's p orbital along the axis of Vzz holds 1.46 electrons, and the two across it 1.78 each on average; O2's p orbital along the axis of Vzz holds 1.55 electrons, and the two across it 1.75 each on average; O3's p orbital along the axis of Vzz holds 1.47 electrons, and the two across it 1.77 each on average. These counts move charge from anions to cations, so they compare only between sites with like neighbours, and to about 0.03 electron. In our tests such counts followed large changes of a gradient, but not always those of about 10%."]}, "run_times": {"this_property": ["r²SCAN single point with electric field gradients (12 atoms, 256 k-points): 14 s on 4 vCPUs (AMD EPYC).", "r²SCAN single point (12 atoms, 256 k-points): 18 s on 4 vCPUs (AMD EPYC).", "Together these used 2.1 vCPU-minutes."]}}